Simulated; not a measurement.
{"formula": "MgAl2(PO4)2(OH)2·8H2O", "space_group": "P-1", "property": "refractive index and optical absorption", "method": {"name": "r²SCAN by independent particles, moved to HSE06's gap, without excitons, local fields, phonons or spin–orbit coupling", "program": "dft", "known_error": "In our tests on 54 crystals with direct gaps over 1.2 eV, it missed the refractive index measured below the gap by 3% on average, while Abbe numbers were about a quarter too high, and absorption near the edge was often only half the measured."}, "notes": ["The onsets share the error of HSE06's gap. In our tests on 19 crystals other than halides to which it gave over 6 eV, HSE06 missed the measured gap, mostly an edge of absorption, by 0.65 eV on average, and was usually too narrow.", "The remaining notes are on the crystal's structure and ground state.", "The gap in r²SCAN is typically 20 to 30% too narrow, by our tests."], "values": {"refractive_index_at_long_wavelengths": 1.53, "electronic_permittivity": 2.34, "refractive_index_at_589_nm": 1.54, "refractive_index_at_589_nm_by_polarisation": {"at 28° from c": 1.53, "at 57° from a": 1.53, "at 34° from a": 1.55}, "birefringence_at_long_wavelengths": 0.019, "birefringence_at_589_nm": 0.019, "abbe_number": 92, "onset_of_direct_absorption_at_1_per_μm_eV": 8.02, "onset_above_band_gap_eV": 1.02, "onset_of_direct_absorption_at_10_per_μm_eV": 8.77, "direct_absorption_at_589_nm_per_μm": 0, "efficiency_of_an_ideal_solar_cell_0.5_μm_thick_by_direct_absorption_percent": 0.0}, "measured": ["Measured: refractive index 1.543 (gordonite, at 589 nm)."], "structure": {"cell": {"a": 5.228, "b": 6.937, "c": 10.152, "alpha": 97.16, "beta": 101.46, "gamma": 110.82}, "sites": [["Mg", "1a", 0, 0, 0], ["Al", "1f", 0.5, 0, 0.5], ["Al", "1h", 0.5, 0.5, 0.5], ["H", "2i", 0.0949, 0.5768, 0.2648], ["H", "2i", 0.0795, 0.6538, 0.8177], ["H", "2i", 0.1679, 0.672, 0.5128], ["H", "2i", 0.1839, 0.393, 0.948], ["H", "2i", 0.3092, 0.9416, 0.2033], ["H", "2i", 0.3294, 0.4077, 0.1], ["H", "2i", 0.312, 0.4963, 0.7225], ["H", "2i", 0.392, 0.3049, 0.6753], ["H", "2i", 0.4653, 0.0056, 0.8796], ["P", "2i", 0.0141, 0.925, 0.6673], ["O", "2i", 0.0785, 0.5101, 0.8051], ["O", "2i", 0.0887, 0.9086, 0.8185], ["O", "2i", 0.1278, 0.2971, 0.4264], ["O", "2i", 0.1833, 0.9545, 0.351], ["O", "2i", 0.2529, 0.3149, 0.0101], ["O", "2i", 0.2918, 0.0462, 0.6295], ["O", "2i", 0.3303, 0.9446, 0.1098], ["O", "2i", 0.3552, 0.7087, 0.4967], ["O", "2i", 0.4568, 0.4612, 0.6854]], "relaxed_in": "r²SCAN", "starting_structure": "a measured one from the Crystallography Open Database"}, "ground_state": {"method": "r²SCAN", "program": "dft", "energy_above_hull_meV_per_atom": 0, "magnetic_order": "none"}, "notes_on_the_results": {"notes": ["Every transition is moved up by 1.21 eV, which makes the least direct gap 7.06 eV, as in HSE06. The band gap in HSE06 is 7.00 eV, and without phonons nothing is absorbed between the two.", "The transition across r²SCAN's least direct gap, at Γ, is forbidden or nearly so: its Kane energy 2|p|²/m is under 0.01 eV. The first transition at that point whose mean Kane energy is 1 eV or more lies 1.07 eV higher.", "Direct absorption that is under 1 per μm, but can still matter in a thick piece, begins at the least direct gap of 7.06 eV.", "Some polarisation reaches 1 per μm at 7.99 eV, and at 8.21 eV all of them do, a spread of 0.23 eV. The first polarisation lies nearly perpendicular to the ab plane and the last at 30° from b, 82° apart.", "Up to 14 eV, the mean ε₂, smoothed, has a peak of 2.2 at 13.1 eV."]}, "run_times": {"this_property": ["HSE06 single point with band energies (41 atoms, 18 k-points, bands at 6 k-points): 29 s on 16 vCPUs (AMD EPYC).", "r²SCAN single point with independent-particle optics, 2 runs (41 atoms, 60 k-points): 14 s (1 k-point for the optics, 66 empty bands) and 3.7 min (93 empty bands) on 16 vCPUs (AMD EPYC).", "Together these used 70 vCPU-minutes."]}}